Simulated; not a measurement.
{"formula": "Sr2Ca3Ge4", "space_group": "P2_1/c", "property": "plasma frequency and Fermi velocity", "method": {"name": "r²SCAN", "program": "The DFT code and BoltzTraP2 26.3.1", "known_error": "In our tests on 28 metals, its plasma frequencies missed the measured ones by 13% in the median and were mostly too high, most of all in the magnets Fe and FeSn, at 1.7 and 2.6 times the measured."}, "notes": ["BoltzTraP2 interpolated the bands from 6588 irreducible k-points. The sums over the Fermi surface are at 300 K, without spin–orbit coupling. The plasma frequency is Drude's, unscreened. All electrons are taken to have one mean free path λ, which isn't calculated. Correlations that make electrons heavier are left out.", "These are the figures of the magnetic order that is given, and can change much with that order."], "caution": "The crystal's structure or ground state is in some doubt; see the notes after the results.", "values": {"plasma_frequency_eV": 1.43, "rms_fermi_velocity_1e5_m_per_s": 1.61, "resistivity_times_mean_free_path_1e-16_ohm_m2": 44.5, "lowest_plasma_frequency_eV": 1.09, "highest_plasma_frequency_eV": 1.63, "resistivity_times_mean_free_path_along_best_axis_1e-16_ohm_m2": 36.6, "resistivity_times_mean_free_path_along_worst_axis_1e-16_ohm_m2": 68.2, "spin_polarisation_of_current_percent": 1}, "structure": {"cell": {"a": 8.241, "b": 8.087, "c": 7.802, "beta": 105.58}, "sites": [["Sr", "4e", 0.3009, 0.1759, 0.4159], ["Ca", "2a", 0, 0, 0], ["Ca", "4e", 0.2552, 0.6796, 0.2497], ["Ge", "4e", 0.003, 0.612, 0.888], ["Ge", "4e", 0.4251, 0.5278, 0.6181]], "relaxed_in": "r²SCAN", "starting_structure": "a calculated one from the Alexandria database"}, "ground_state": {"method": "r²SCAN", "program": "dft", "energy_above_hull_meV_per_atom": 20, "magnetic_order": "ferromagnetic", "kind_of_order_is_decided_in_this_method": false}, "notes_on_the_results": {"notes": ["The plasma frequency is 1.63 eV along b, 1.50 at 7° from [10−1] and 1.09 at 10° from [101], with a root mean square of 1.43.", "The resistivity times λ is 36.6 × 10⁻¹⁶ Ω m² at 5° from [10−1], 39.2 along b and 68.2 at 8° from [101], with a harmonic mean of 44.5.", "The mean plasma frequency is 1.01 eV for the majority spin and 1.00 eV for the minority spin, which add in squares. In these sums the two spins have 0.27 and 0.56 states per eV and atom, with root-mean-square velocities of 2.00 and 1.38 × 10⁵ m/s. With one relaxation time, the current's spin polarisation is 1%, in favour of the majority spin.", "The remaining notes are on the crystal's structure and ground state.", "The magnetic order is undecided, since a rougher run with opposed spins, which are slight within the atomic spheres, ended near or below parallel spins and wasn't followed up. DFT often gives a metal weak moments that the real one lacks, so this one's may not be real."]}, "run_times": {"this_property": ["r²SCAN single point with band energies, 20 runs (18 atoms, 180 k-points, spin-polarised): from 72 s (bands at 50 k-points) to 3.7 min (bands at 823 k-points) on 16 vCPUs (AMD EPYC), summing to 55 min.", "BoltzTraP2, band interpolation and Boltzmann transport, 5 runs (18 atoms, 15 bands): from 3 s (319 irreducible k-points) to 28 s (2,354 irreducible k-points) on 4 vCPUs (AMD EPYC), summing to 45 s.", "BoltzTraP2, band interpolation and Boltzmann transport (18 atoms, 15 bands, 6,588 irreducible k-points): 2.0 min on 32 vCPUs (AMD EPYC).", "Together these used 16 vCPU-hours."]}}